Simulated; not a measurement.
{"formula": "La3InO", "space_group": "Pm-3m", "property": "surface energy and work function", "of": {"face": "(1 1 1)", "termination": "half a plane of O, with La3In at 1.46 Å beneath it as cut"}, "method": {"name": "r²SCAN+rVV10 on a slab", "program": "dft", "known_error": "In our r²SCAN tests, work functions were 0.2 eV too low on average and up to 0.7 (37 faces of 16 crystals), and five elements' mean surface energies within 21% of measurement; compounds' are untested."}, "notes": ["The surface stress is rough: in our test on one face of a metal, it went from 0.8 to 1.9 N/m with the mesh and the thickness.", "The cut leaves half of one plane on each side, and a face that ends in a whole plane can have very different values.", "The cut breaks 13.5 La–In (3.58 Å), 13.5 La–La (3.58 Å) and 6.8 La–O (2.53 Å) bonds per nm², for the two new faces together.", "The slab is bare and stoichiometric. A learned potential (PET-OMat) chose its cut and starting positions, from which r²SCAN+rVV10 relaxed it. A reconstruction may have been missed, and no other thickness was tried."], "structure": {"cell": {"a": 5.062}, "sites": [["La", "3c", 0, 0.5, 0.5], ["In", "1a", 0, 0, 0], ["O", "1b", 0.5, 0.5, 0.5]], "relaxed_in": "r²SCAN+rVV10", "starting_structure": "a calculated one from the Alexandria database", "slab": {"atoms": 40, "thickness_A": 11.7, "surface_cell": {"a": 7.16, "b": 12.4, "gamma": 90.0}}}, "values": {"surface_energy_J_per_m2": 1.18, "work_function_eV": 3.26, "tensile_surface_stress_averaged_over_directions_N_per_m": 0.6, "outer_atoms_move_out_from_slab_middle_A": {"O": -0.47}}, "ground_state": {"method": "r²SCAN+rVV10", "program": "dft", "energy_above_hull_meV_per_atom": 0, "magnetic_order": "none"}, "notes_on_the_results": {"notes": ["Another cut of this face gives 1.2 J/m², as the mean of its two sides."]}, "run_times": {"this_property": ["The learned potential PET-OMat, first guess at the structure, which DFT may not use (5 atoms): 9 s on 4 vCPUs (AMD EPYC).", "The learned potential PET-OMat, screening and relaxations of candidate slabs, 3 runs (at most 96 atoms): from 32 s (1 face) to 64 s (7 faces) on 16 vCPUs, summing to 2.3 min.", "r²SCAN+rVV10 relaxation in a fixed cell (15 atoms, 64 k-points, cell with vacuum, 4 steps): 83 s on 4 vCPUs (Intel Xeon 6975P-C).", "r²SCAN+rVV10 single point, 4 runs: from 29 s (5 atoms, 1,573 k-points) to 1.9 min (15 atoms, 121 k-points, cell with vacuum) on 4 vCPUs, summing to 5.0 min.", "r²SCAN+rVV10 relaxation in a fixed cell, 3 runs (cell with vacuum): from 32 s (20 atoms, 36 k-points, 5 steps) to 41 s (15 atoms, 48 k-points, 5 steps) on 16 vCPUs (AMD EPYC), summing to 1.8 min.", "r²SCAN+rVV10 relaxation in a fixed cell (40 atoms, 18 k-points, cell with vacuum, 6 steps): 6 s on one H100 GPU.", "r²SCAN+rVV10 single point, 3 runs (cell with vacuum): from 22 s (20 atoms, 64 k-points) to 2.7 min (40 atoms, 40 k-points) on 16 vCPUs, summing to 3.5 min.", "r²SCAN+rVV10 single point, 3 runs: from 39 s (5 atoms, 1,472 k-points) to 3.7 min (30 atoms, 48 k-points, cell with vacuum) on 4 vCPUs, summing to 5.2 min.", "Together these used 2.8 vCPU-hours and 6 s of an H100.", "These runs were for 5 cuts of its faces together."]}}